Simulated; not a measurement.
{"formula": "V3Rh3Pt2", "space_group": "Immm", "property": "relaxed structure and formation energy", "method": {"name": "r²SCAN", "program": "dft", "known_error": "On magnetic metals in our tests, it missed measured formation enthalpies by 0.08 eV per atom and volumes by 2% on average. Its competing phases and elements may have used any of our builds. Put on one zero, their energies agreed within 0.13 meV per atom in nine of ten, but about one magnetic run in fifty ended in another state."}, "notes": ["A learned potential took the relaxation's first steps, and DFT finished it. No distortion of lower symmetry was looked for, except any that an order of spins or orbitals brings, so the crystal may be unstable against one.", "The values with spin–orbit coupling rest on a further run, with no atom moved and the spins started along c. All the others leave it out.", "The hull is built from a list of measured and predicted phases of these elements, in the same method. Most of those were relaxed by a learned potential and then loosely by DFT, which in a few left the potential's cell as it was.", "In our tests the cohesive energies of 22 transition metals missed by 0.4 eV per atom on average, and a compound carries its elements' errors in proportion.", "The states at the Fermi level are averaged over about 0.1 eV.", "A label such as V1 counts that element's sites, in the structure's order.", "The formation energy is relative to bcc V, fcc Rh and fcc Pt.", "Our list of phases has no other structure of this formula, so none was compared.", "r²SCAN can give a metal moments that are too large, or that the real one lacks, and can choose the wrong order."], "caution": "Some of these results are doubtful; see the notes after them.", "structure": {"cell": {"a": 3.714, "b": 3.861, "c": 15.484}, "sites": [["V", "2a", 0, 0, 0], ["V", "4j", 0.5, 0, 0.3762], ["Rh", "2c", 0.5, 0.5, 0], ["Rh", "4j", 0.5, 0, 0.1202], ["Pt", "4i", 0, 0, 0.2537]], "relaxed_in": "r²SCAN", "before_relaxation": {"source": "a calculated one from the Alexandria database", "space_group": "Immm", "cell": {"a": 3.759, "b": 3.868, "c": 15.559}, "sites": [["V", "2a", 0, 0, 0], ["V", "4j", 0.5, 0, 0.3768], ["Rh", "2c", 0.5, 0.5, 0], ["Rh", "4j", 0.5, 0, 0.1204], ["Pt", "4i", 0, 0, 0.2531]]}}, "values": {"formation_energy_eV_per_atom": -0.467, "energy_above_hull_meV_per_atom": 84, "cohesive_energy_eV_per_atom": 5.68, "band_gap_eV": 0.0, "states_at_fermi_level_per_eV_per_atom": 0.65, "unenhanced_sommerfeld_coefficient_mJ_per_K2_per_mol_of_atoms": 1.54, "density_g_per_cm3": 12.74, "volume_Å3_per_atom": 13.88, "magnetic_order": "antiferromagnetic", "kind_of_order_is_decided_in_this_method": true, "net_moment_μB_per_formula_unit": 0.0, "formation_energy_with_spin_orbit_eV_per_atom": -0.464, "band_gap_with_spin_orbit_eV": 0.0, "states_at_fermi_level_with_spin_orbit_per_eV_per_atom": 0.65, "dimensions_of_bonding": 3, "is_polar": false, "nearest_neighbours_Å": {"V–Rh": 2.63, "V–Pt": 2.65}, "neighbours": {"V1": "8 Rh (4 at 2.63 and 4 at 2.68 Å) and 4 V at 2.72 Å [cuboctahedron]", "V2": "4 Pt (2 at 2.65 and 2 at 2.79 Å), 6 Rh (2 at 2.67 and 4 at 2.68 Å) and 2 V at 2.72 Å [cuboctahedron]", "Rh1": "8 V (4 at 2.67 and 4 at 2.68 Å) and 4 Rh at 2.68 Å [cuboctahedron]", "Rh2": "6 V (2 at 2.63 and 4 at 2.68 Å), 2 Rh at 2.68 Å and 4 Pt (2 at 2.75 and 2 at 2.78 Å) [cuboctahedron]", "Pt": "4 V (2 at 2.65 and 2 at 2.79 Å), 4 Pt at 2.68 Å and 4 Rh (2 at 2.75 and 2 at 2.78 Å) [cuboctahedron]"}, "lowest_mixture_of_other_formulas": [{"formula": "VPt", "space_group": "Pmma", "share_of_atoms": 0.5, "formation_energy_eV_per_atom": -0.678, "structure_is_from": "the Materials Project"}, {"formula": "VRh3", "space_group": "P6_3/mmc", "share_of_atoms": 0.5, "formation_energy_eV_per_atom": -0.424, "structure_is_from": "the Materials Project"}], "energy_above_that_mixture_meV_per_atom": 84}, "notes_on_the_results": {"notes": ["The VRh₃ in the mixture lies 9 meV per atom below a measured form, which is in space group Pm-3m (COD 1523066).", "In its magnetic order, a distortion shifts atoms by up to 0.01 Å, which is averaged out in the structure that is given."]}, "run_times": {"relaxation_and_ground_state": ["The learned potential PET-OMat, first guess at the structure, which DFT may not use (8 atoms): 9 s on 4 vCPUs (AMD EPYC).", "r²SCAN single point, 10 runs (8 atoms): from 20 s (432 k-points, light settings) to 56 s (432 k-points, spin-polarised, light settings) on 4 vCPUs (Intel Xeon), summing to 6.2 min.", "r²SCAN single point, 11 runs (spin-polarised): from 16 s (8 atoms, 800 k-points) to 2.3 min (32 atoms, 240 k-points) on 16 vCPUs, summing to 11 min.", "r²SCAN relaxation, 9 runs (spin-polarised): from 15 s (8 atoms, 384 k-points, 5 steps) to 3.0 min (32 atoms, 96 k-points, 5 steps) on 16 vCPUs, summing to 8.6 min.", "r²SCAN single point with band energies (32 atoms, 240 k-points, bands at 168 k-points, spin-polarised): 2.9 min on 16 vCPUs (AMD EPYC).", "r²SCAN single point with density of states (32 atoms, 48 k-points, 384-point k-mesh for the density of states, spin-polarised): 87 s on 16 vCPUs (Intel Xeon).", "r²SCAN+SOC single point with density of states (32 atoms, 48 k-points, 384-point k-mesh for the density of states): 8.9 min on 16 vCPUs (Intel Xeon).", "Together these used 9.1 vCPU-hours."]}}